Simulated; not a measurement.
{"fragment": "Zr(N(CH3)2)", "formula": "ZrC2H6N", "face": "D0₂₃-ZrAl₃(110)", "about": "Part of a network of reactions for the thermal atomic layer deposition of ZrAl3 on itself. The slab was cut from the crystal at rev-vdW-DF2's lattice (a = 4.007, c = 17.296 Å), and is 8.6 Å thick, with its lowest 57% of atoms held and Al outermost. In rev-vdW-DF2 it had the lowest surface energy of 26 endings of 5 low-index faces that aren't polar, each in its smallest cell, at chemical potentials midway between those of the film's equilibria with its two neighbouring solids. In rev-vdW-DF2's tests of this slab with Cl, CO and an adatom, a finer k-mesh than the energies' moved an energy of adsorption by up to 0.03 eV (1.9%), a wider cell (where the site was the same) by 0.01 eV (0.7%), and more held layers by 0.05 eV (3.6%), where the percentages are of those energies' mean size. The film is taken to be this form of the crystal, though it may grow in another, or be amorphous.", "method": "Plane-wave PAW DFT. rev-vdW-DF2 made the structures and vibrations, from starts that learned potentials proposed, and r²SCAN+rVV10, optB88-vdW and RPBE are single points on those structures. optB88-vdW is close kin to rev-vdW-DF2, so their agreement shows little, and RPBE has no dispersion, so it binds large fragments too weakly. A star marks what is adsorbed. Each fragment is alone in its cell on a clean face, where a film that grows is crowded and rough. Energies are electronic, with no zero-point energy unless they say so. The slab is Al66Zr18, with its lowest 48 atoms held, in a cell of 1.47 nm² by 27.5 Å, with a dipole correction. Its k-mesh is 2×2 shifted for structures and 3×3 shifted for energies, which are extrapolated from a Gaussian smearing of 0.2 eV. Each energy had a search for lower electronic states. rev-vdW-DF2's also tested for a magnet, and the other methods have spin only where it found one. Free molecules and solids were relaxed in rev-vdW-DF2 too, in cells and meshes of their own, and each method has one cutoff for them and the slab. Atoms count as bonded within 1.22 times the sum of their covalent radii plus 0.1 Å, and hollows of different stacking aren't told apart. Wavenumbers are with the slab held still, so by the reduced mass the stretch of a bond to one of its atoms is too low, by up to about half where that atom is much the lighter.", "search": "The learned potential PET-MAD relaxed 112 starts, which were made by docking it at random sites. It then tried 64 changes to the lowest. Another learned potential relaxed 144 more starts. DFT relaxed 5 of the proposed structures.", "known_errors": ["Against 9 binding energies of H, O and small molecules on Ru, Rh and Ir, derived from measurements, the mean absolute error was 0.33 eV (29% of the mean size) in rev-vdW-DF2, 0.49 (43%) in r²SCAN+rVV10, 0.33 (29%) in optB88-vdW and 0.29 (25%) in RPBE. In rev-vdW-DF2, all of them were too strong. RPBE's error is mostly that of NH₃ and two alkanes, which it binds too weakly or not at all. In rev-vdW-DF2, 7 differences between them of over 0.2 eV (0.61 on average) were 25% off, and 100% had the right sign. So rev-vdW-DF2 missed our pass mark (0.2 eV and 25%, with differences under 50% off and 85% right in sign). Trends between faces are barely tested. No measured case had a halogen, a precursor or a large ligand, or was on Mo or a compound.", "In all 26 whole reactions that were checked against tabulated enthalpies (of metal halides, carbonyls and RuO₄), all four methods put the way from the gaseous precursor to the film too far uphill, by a mean 1.6 to 1.9 eV a molecule (47% to 57% of the mean size). Their spread doesn't show this error, and how it's shared among the steps is unknown.", "A random 75 early fragments were searched again, about three times as hard and from another seed. In rev-vdW-DF2 that found a state over 0.1 eV lower (3% of a mean formation energy) in 6 of them, by at most 0.8 eV. The larger ones among them had had about 50 to 65 starts on PET-MAD, where later ones have 112."], "formation_energy_eV": {"reaction": "Zr(solid) + 2 CH4(g) + NH3(g) → Zr(N(CH3)2)* + 2.5 H2(g)", "rev-vdW-DF2": 0.86, "r²SCAN+rVV10": 0.93, "optB88-vdW": 0.78, "RPBE": 1.37, "range": "0.59 eV, 60% of their mean size (0.15 eV without RPBE)", "signs": "agree"}, "in_rev-vdW-DF2": {"bonded": "Zr to 5 Al", "bonds_to_the_slab_Å": {"Zr1–Al(s)": [2.8, 2.87, 2.89, 2.92, 2.94]}, "own_bonds_Å": {"Zr1–N6": 2.03, "C2–N6": 1.44, "Zr1–C7": 2.73, "N6–C7": 1.45}, "bader_charge_e": 0.74, "bader_charges_e": {"Zr1": 1.25, "C2": 0.37, "N6": -1.17, "C7": 0.31}, "work_function_eV": {"clean": 4.21, "with_it": 3.91}, "largest_move_of_a_slab_atom_Å": 0.41, "wavenumbers_cm-1": "36 45 58 100 126 139 164 206 256 282 328 516 902 1053 1055 1103 1163 1237 1361 1395 1424 1429 1444 1475 2749 2866 2879 2902 2913 3002", "structure_Å": "Zr1 0.00 0.00 1.27; C2 -0.34 -1.18 4.33; H3 0.52 -1.67 4.82; H4 -0.90 -0.64 5.12; H5 -1.00 -1.96 3.92; N6 0.09 -0.30 3.28; C7 0.98 0.77 3.70; H8 1.91 0.39 4.15; H9 0.50 1.48 4.40; H10 1.29 1.39 2.81; Al(s) -0.01 0.07 -1.53; Al(s) -2.57 0.57 0.12; Al(s) -0.56 2.59 0.12; Al(s) 0.53 -2.46 -0.20; Al(s) 2.51 -0.43 -0.19"}, "run_times": ["a search for a fragment's poses with the learned potential PET-MAD (94 atoms): 922 s on 16 vCPUs (Intel Xeon).", "relaxations with a learned potential, and not DFT (94 atoms): 35 s on one shared H100.", "rev-vdW-DF2 relaxation of a slab, 6 runs (84 to 94 atoms): 34 to 691 s each on 16 vCPUs (AMD EPYC, Intel Xeon).", "rev-vdW-DF2 single point on a slab, with a search for lower electronic states, 3 runs (84 to 94 atoms): 20 to 343 s each on 16 vCPUs (AMD EPYC).", "r²SCAN+rVV10 single point on a slab, with a search for lower electronic states, 2 runs (84 to 94 atoms): 112 to 187 s each on 16 vCPUs (AMD EPYC).", "optB88-vdW single point on a slab, with a search for lower electronic states, 2 runs (84 to 94 atoms): 71 to 72 s each on 16 vCPUs (AMD EPYC, Intel Xeon).", "RPBE single point on a slab, with a search for lower electronic states, 2 runs (84 to 94 atoms): 30 to 36 s each on 16 vCPUs (AMD EPYC).", "rev-vdW-DF2 force constants of an adsorbate by finite differences in the DFT code, 2 runs (94 atoms): 356 to 564 s each on 16 vCPUs (AMD EPYC)."]}